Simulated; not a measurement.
{"formula": "CaLa2ThN4", "space_group": "I4/mmm", "property": "orbital make-up of the electronic states", "method": {"name": "r²SCAN, with Löwdin's projections of the states", "program": "our DFT code", "known_error": "In our tests on 61 crystals, our DFT code and VASP agreed within 0.05 eV on a centre and 1 point on a share nine times in ten, but another choice of orbitals often changes a share by 10 to 60% of itself, and typically moves a centre by 0.1 eV, or by 0.3 for an early metal's d and 0.7 for a metal's p."}, "notes": ["Our DFT code projects the states on free atoms' orbitals, made orthogonal by Löwdin's method, and our own script averages over energy, so counts and shares are approximate.", "A shell's centre is the mean energy of the middle 80% of its filled states, over all its element's atoms, and its marks are the means around their 10% and 90% points. Its count includes its share of the bonds, so a formally empty shell has one too.", "What a shell has below the lowest energy that is counted, as in the 2s bands of N, O and F, is left out, so its count can be short.", "Energies are from the valence-band top, and states are counted down to −12 eV. A shell may have gaps between its marks, so its centre is a mean and needn't be a level. Weight in a distant band can pull a mark far out, and the centre too.", "The shares of the highest filled and the lowest empty state are means over any states that are degenerate with them. Those within 0.3 eV can differ, since a flatter band nearby can outweigh that state.", "In reality the 5f states of Th are much changed by spin–orbit coupling and by correlation, which are left out, so their figures are only a rough guide.", "The rest of the states lies in shells that aren't named, such as most elements' outer s, or in no orbital, as between the atoms. Most metals' empty p shells aren't projected on, so their neighbours' counts and shares take in part of that weight.", "The empty d shell of Ca is projected on for the shares, and not for the counts.", "The d shells of Ca, La and Th are wide enough to take in part of the neighbours' states, so their weight in the filled states can be too high.", "The f shell of La is empty in the free atom, so its count is mixed in from other states, and its weight in the filled states depends much on the projection.", "The f shell of Th is empty in the free atom, so its count is mixed in from other states, and its weight in the filled states depends much on the projection.", "These states are calculated without spin–orbit coupling, which would split Th 5f and Th 6d, and could mix or swap the make-up of the band edges.", "The remaining notes are on the crystal's structure and ground state.", "With spin–orbit coupling a gap in r²SCAN is usually too narrow, so it needn't be nearer the real one than the gap without."], "values": {"filled_shells": {"La 5d": {"electrons_per_atom": 1.5, "centre_eV": -1.9, "lower_mark_eV": -6.2, "upper_mark_eV": -0.8}, "La 4f": {"electrons_per_atom": 0.2, "centre_eV": -1.39, "lower_mark_eV": -4.8, "upper_mark_eV": -0.6}, "Th 6d": {"electrons_per_atom": 1.9, "centre_eV": -1.96, "lower_mark_eV": -5.6, "upper_mark_eV": -0.9}, "Th 5f": {"electrons_per_atom": 0.6, "centre_eV": -1.23, "lower_mark_eV": -5.6, "upper_mark_eV": -0.4}, "N 2p": {"electrons_per_atom": 4.1, "centre_eV": -1.47, "lower_mark_eV": -2.6, "upper_mark_eV": -0.5}}, "shares_within_0.3_eV_of_the_valence_band_top_percent": {"N 2p": 76, "Th 5f": 6, "La 5d": 5, "Ca 3d": 2, "Th 6d": 1, "La 4f": 1, "the rest": 9}, "shares_within_0.3_eV_of_the_conduction_band_bottom_percent": {"La 5d": 66, "Th 6d": 17, "Ca 3d": 10, "N 2p": 4, "Th 5f": 1, "La 4f": 1}, "shares_of_the_highest_filled_state_percent": {"N 2p": 83, "Th 5f": 4, "La 5d": 3, "the rest": 10}, "shares_of_the_lowest_empty_state_percent": {"La 5d": 69, "Th 6d": 20, "Ca 3d": 11}}, "structure": {"cell": {"a": 5.153, "c": 10.711}, "sites": [["Ca", "2a", 0, 0, 0], ["La", "4d", 0, 0.5, 0.25], ["Th", "2b", 0, 0, 0.5], ["N", "4c", 0, 0.5, 0], ["N", "4e", 0, 0, 0.2746]], "relaxed_in": "r²SCAN", "starting_structure": "a calculated one from the Alexandria database"}, "ground_state": {"method": "r²SCAN", "program": "our DFT code", "energy_above_hull_meV_per_atom": 15, "magnetic_order": "none"}, "notes_on_the_results": {"notes": ["The remaining notes are on the crystal's structure and ground state.", "At its size, the gap in r²SCAN is typically 20 to 40% too narrow, by our tests, and can be under half the real one."]}, "run_times": {"this_property": ["Our DFT code, r²SCAN single point with density of states, 2 runs (8 atoms, 7×7×7 k-mesh, 12×12×12 k-mesh for the density of states): 13 to 16 s each on 16 vCPUs (Intel Xeon).", "Of these, the runs added for the analysis of the shells (methods run: r²SCAN) used 3.5 vCPU-minutes.", "Of these, the runs added for the analysis of the band edges (methods run: r²SCAN) used 4.3 vCPU-minutes.", "A calculation may also rest on runs that weren't added for it."]}}